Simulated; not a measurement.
{"formula": "Sr2CuPtO6", "space_group": "P2_1/c", "property": "electric field gradients and quadrupole couplings", "method": {"name": "r²SCAN+U (U = 3 eV on Cu)", "program": "dft", "known_error": "In our tests on 74 crystals, none a known magnet or with a U, 83 quadrupole couplings lay typically 10% from the measured ones, but small ones can be far off, and in four salts with nearly degenerate d orbitals Fe's Mössbauer splittings were mostly 1.6 to 3 times too large."}, "notes": ["The gradients are for atoms at rest. Vzz is the tensor's principal value of largest size. A coupling is the size of eQVzz/h, for the isotope's tabulated quadrupole moment Q (Stone, IAEA, INDC(NDS)-0833, 2021). A site's number counts its element's sites in the structure's order.", "Spin–orbit coupling is left out, which can move the gradients at and beside Pt. In our tests it moved some heavy elements' by next to nothing, and Bi's in Bi₂Se₃ by over half.", "The gradients are those of the magnetic state, whose order, uneven filling of the orbitals or slight distortion can give a site a gradient or an asymmetry that the structure's symmetry forbids. Where it makes a site's atoms differ, the largest is given. An NQR line leaves out the hyperfine field of that order, which would split it.", "The remaining notes are on the crystal's structure and ground state.", "The magnetic orders were compared without spin–orbit coupling, which is strong on Pt, and can change which is lowest.", "r²SCAN+U can choose the wrong magnetic order, or give one to a crystal that really has none."], "caution": "Some of these results are doubtful; see the notes after them.", "structure": {"cell": {"a": 5.742, "b": 5.621, "c": 9.518, "beta": 126.6}, "sites": [["Sr", "4e", 0.25, 0.0229, 0.749], ["Cu", "2a", 0, 0, 0], ["Pt", "2d", 0.5, 0, 0.5], ["O", "4e", 0.1756, 0.0087, 0.2481], ["O", "4e", 0.2793, 0.7215, 0.0378], ["O", "4e", 0.3202, 0.2365, 0.0373]], "relaxed_in": "r²SCAN+U (U = 3 eV on Cu)", "starting_structure": "a calculated one from the Alexandria database"}, "values": {"sites": {"Sr": {"Vzz_1e21_V_per_m2": -4.96, "asymmetry": 0.23, "isotope": "87Sr", "quadrupole_coupling_size_MHz": 36.6, "highest_NQR_line_MHz": 6.08}, "Cu": {"Vzz_1e21_V_per_m2": 18.1, "asymmetry": 0.1, "Vzz_axis": "towards a neighbouring O", "isotope": "63Cu", "quadrupole_coupling_size_MHz": 96.0, "highest_NQR_line_MHz": 48.1}, "Pt": {"Vzz_1e21_V_per_m2": null}, "O1": {"Vzz_1e21_V_per_m2": 13.6, "asymmetry": 0.05, "isotope": "17O", "quadrupole_coupling_size_MHz": 8.4, "highest_NQR_line_MHz": 2.52}, "O2": {"Vzz_1e21_V_per_m2": 12.1, "asymmetry": 0.16, "isotope": "17O", "quadrupole_coupling_size_MHz": 7.51, "highest_NQR_line_MHz": 2.24}, "O3": {"Vzz_1e21_V_per_m2": 12.1, "asymmetry": 0.07, "isotope": "17O", "quadrupole_coupling_size_MHz": 7.48, "highest_NQR_line_MHz": 2.24}}}, "ground_state": {"method": "r²SCAN+U", "program": "dft", "energy_above_hull_meV_per_atom": 61, "magnetic_order": "ferromagnetic"}, "notes_on_the_results": {"notes": ["In 10²¹ V/m², Vzz comes out as −6.9 (asymmetry 0.12) at Pt. That isn't given as a value, since it's what is left of large parts that cancel, on which our codes have disagreed.", "By Löwdin's projections, Cu's d orbitals hold 9.22 electrons, and dxy + dx²−y² − (dxz + dyz)/2 − dz² is +0.55, with z along the axis of Vzz. These counts move charge from anions to cations, so they compare only between sites with like neighbours, and to about 0.03 electron. A positive imbalance makes Vzz more positive, but uneven p orbitals, which aren't counted, often outweigh it.", "At Sr, O1, O2 and O3, a coarser mesh of k-points may change the gradient by up to a quarter, or by 0.04 × 10²¹ V/m² where it is small.", "The remaining notes are on the crystal's structure and ground state.", "The electrons with a U may settle in several states, and this is the lowest that a search found in this cell.", "The crystal comes out as a metal with its U, which suits insulators: a U favours moments, and an order of charges or orbitals that would open a gap can be missed.", "Spin–orbit coupling takes the ground state's density of states at the Fermi level from 0.36 to 0.23 per eV per atom."]}, "run_times": {"this_property": ["r²SCAN+U single point with electric field gradients, 2 runs (20 atoms, spin-polarised): 2.1 min (768 k-points) and 2.5 min (360 k-points) on 16 vCPUs.", "r²SCAN+U single point (20 atoms, 392 k-points, spin-polarised): 98 s on 16 vCPUs (Intel Xeon).", "Together these used 99 vCPU-minutes."]}}